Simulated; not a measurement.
{"formula": "KBS4O12Cl4", "space_group": "Cc", "property": "band gap", "method": {"name": "HSE06, without phonons or spin–orbit coupling, but for the values that name the coupling", "program": "dft"}, "notes": ["Coordinates of k are in the reciprocal axes of the conventional cell."], "values": {"band_gap_eV": 6.59, "gap_type": "indirect, but nearly direct", "valence_top_at": "zone-boundary point k = (0.5, 0.5, −0.5)", "conduction_bottom_at": "Γ", "least_direct_gap_eV": 6.61, "least_direct_gap_at": "Γ", "band_gap_with_spin_orbit_eV": 6.59}, "structure": {"cell": {"a": 8.198, "b": 20.375, "c": 10.547, "beta": 108.9}, "sites": [["K", "4a", 0.0039, 0.0834, 0.0042], ["B", "4a", 0.0678, 0.3792, 0.9044], ["S", "4a", 0.1638, 0.3514, 0.6902], ["S", "4a", 0.3415, 0.0204, 0.3581], ["S", "4a", 0.3576, 0.4082, 0.1045], ["S", "4a", 0.4071, 0.2242, 0.4675], ["Cl", "4a", 0.0695, 0.1461, 0.6269], ["Cl", "4a", 0.1645, 0.246, 0.3521], ["Cl", "4a", 0.4298, 0.1751, 0.0608], ["Cl", "4a", 0.4723, 0.0465, 0.7881], ["O", "4a", 0.1126, 0.3986, 0.7859], ["O", "4a", 0.2183, 0.3608, 0.0199], ["O", "4a", 0.235, 0.0565, 0.2457], ["O", "4a", 0.2439, 0.2936, 0.7576], ["O", "4a", 0.2652, 0.0136, 0.9428], ["O", "4a", 0.2453, 0.39, 0.6153], ["O", "4a", 0.3407, 0.4155, 0.2343], ["O", "4a", 0.3687, 0.4652, 0.029], ["O", "4a", 0.4004, 0.1895, 0.5829], ["O", "4a", 0.4555, 0.1782, 0.3689], ["O", "4a", 0.4866, 0.064, 0.4475], ["O", "4a", 0.5045, 0.2835, 0.4829]], "relaxed_in": "r²SCAN", "starting_structure": "a calculated one from the Materials Project"}, "ground_state": {"method": "r²SCAN", "program": "dft", "energy_above_hull_meV_per_atom": 5, "band_gap_eV": 5.4, "magnetic_order": "none"}, "notes_on_the_results": {"notes": ["Spin–orbit coupling doesn't change the gap in r²SCAN on this structure, and so is taken not to change HSE06's."], "on_the_method": {"known_error": "In our tests on 19 crystals other than halides to which it gave over 6 eV, HSE06 missed the measured gap, mostly an edge of absorption, by 0.65 eV on average, and was usually too narrow."}}, "run_times": {"this_property": ["HSE06 single point with band energies (44 atoms, 10 k-points, bands at 4 k-points): 45 s on 32 vCPUs (AMD EPYC).", "r²SCAN+SOC single point with band energies (44 atoms, 12 k-points, with a search for the band edges over many further k-points): 3.5 min on 16 vCPUs (AMD EPYC).", "Together these used 79 vCPU-minutes.", "Of these, the runs added for a study of the band edges with spin–orbit coupling (methods run: r²SCAN+SOC) used 55 vCPU-minutes.", "A calculation may also rest on runs that weren't added for it."]}}